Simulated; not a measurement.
{"formula": "Mn2Co4Sn2C", "space_group": "I4/mmm", "property": "orbital make-up of the electronic states", "method": {"name": "r²SCAN, with Löwdin's projections of the states", "program": "our DFT code", "known_error": "In our tests on 61 crystals, our DFT code and VASP agreed within 0.05 eV on a centre and 1 point on a share nine times in ten, but another choice of orbitals often changes a share by 10 to 60% of itself, and typically moves a centre by 0.1 eV, or by 0.3 for an early metal's d and 0.7 for a metal's p."}, "notes": ["Our DFT code projects the states on free atoms' orbitals, made orthogonal by Löwdin's method, and our own script averages over energy, so counts and shares are approximate.", "A shell's centre is the mean energy of the middle 80% of its filled states, over all its element's atoms, and its marks are the means around their 10% and 90% points. Its count includes its share of the bonds, so a formally empty shell has one too.", "Energies are from the Fermi level, and states are counted down to −12 eV, or −17 for Sn 5s, Sn 5p and C 2p. A shell may have gaps between its marks, so its centre is a mean and needn't be a level. Weight in a distant band can pull a mark far out, and the centre too.", "Densities of states are of both spins, and are converged to about 5%, except beside narrow peaks and in dips. Those at the Fermi level are averaged over about 0.1 eV, so beside a steep edge they take in its tail.", "The rest of the states lies in shells that aren't named, such as most elements' outer s, or in no orbital, as between the atoms. Most metals' empty p shells aren't projected on, so their neighbours' counts and shares take in part of that weight.", "These states are calculated without spin–orbit coupling, which would split Sn 5p.", "The remaining notes are on the crystal's structure and ground state.", "r²SCAN puts the magnetic metals Cr, Fe and Co too low in energy beside many of their compounds, so one that has been made can seem unstable, most of all where that element is among its competing phases.", "r²SCAN can give a metal moments that are too large, or that the real one lacks, and can choose the wrong order."], "caution": "The crystal's structure or ground state is in some doubt; see the notes after the results.", "values": {"filled_shells": {"Mn 3d": {"electrons_per_atom": 5.7, "centre_eV": -2.51, "lower_mark_eV": -4.7, "upper_mark_eV": -0.8}, "Co 3d": {"electrons_per_atom": 7.9, "centre_eV": -1.92, "lower_mark_eV": -4.2, "upper_mark_eV": -0.5}, "Sn 5s": {"electrons_per_atom": 1.4, "centre_eV": -8.58, "lower_mark_eV": -10.0, "upper_mark_eV": -4.2}, "Sn 5p": {"electrons_per_atom": 3.0, "centre_eV": -4.11, "lower_mark_eV": -7.0, "upper_mark_eV": -1.6}, "C 2p": {"electrons_per_atom": 3.5, "centre_eV": -4.92, "lower_mark_eV": -6.9, "upper_mark_eV": -1.4}}, "states_at_the_fermi_level_per_eV_per_atom": 0.52, "mean_states_per_eV_per_atom_in_ranges_from_the_fermi_level": {"−1.5 to 0 eV": 1.3, "−0.3 to 0 eV": 0.94, "0 to 0.3 eV": 0.23, "0 to 1.5 eV": 0.44}, "shares_at_the_fermi_level_percent": {"Co 3d": 68, "Mn 3d": 13, "Sn 5p": 6, "C 2p": 5, "Sn 5s": 1, "the rest": 6}, "states_at_the_fermi_level_per_eV_per_atom_of_its_element": {"Mn 3d": 0.31, "Co 3d": 0.8, "Sn 5s": 0.029, "Sn 5p": 0.13, "C 2p": 0.25}}, "structure": {"cell": {"a": 5.678, "c": 7.011}, "sites": [["Mn", "4e", 0, 0, 0.291], ["Co", "8h", 0.2388, 0.2388, 0], ["Sn", "4d", 0, 0.5, 0.25], ["C", "2a", 0, 0, 0]], "relaxed_in": "r²SCAN", "starting_structure": "a calculated one from the Alexandria database"}, "ground_state": {"method": "r²SCAN", "program": "our DFT code", "energy_above_hull_meV_per_atom": 101, "magnetic_order": "antiferromagnetic", "kind_of_order_is_decided_in_this_method": false}, "notes_on_the_results": {"notes": ["Within 1.5 eV of the Fermi level the density of states, per eV and atom and averaged over about 0.1 eV, is highest (2.23) at the lower end of that range. Within 1.5 eV of the Fermi level it is lowest (0.14) at +0.35 eV.", "The remaining notes are on the crystal's structure and ground state.", "The magnetic order is undecided, since the lowest states are too close to rank with confidence."]}, "run_times": {"this_property": ["Our DFT code, r²SCAN single point with density of states (18 atoms, 180 k-points, 1,440-point k-mesh for the density of states, spin-polarised): 84 s on 16 vCPUs (AMD EPYC)."]}}